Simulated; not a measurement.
{"formula": "LiGdCl4", "space_group": "I4_1/a", "property": "effective masses", "method": {"name": "r²SCAN without spin–orbit coupling or phonons, as the bare bands' conductivity masses, averaged over each edge's carriers at 300 K", "program": "The DFT code and BoltzTraP2 26.3.1", "known_error": "We have no test on magnets or on bands as narrow as its electrons' and holes', whose masses depend strongly on the functional, and whose real carriers often hop as small polarons."}, "notes": ["A carrier's mass is the harmonic mean over directions.", "The distance to the next band is the least at one k-point, among the states within 0.1 eV of the edge.", "A density-of-states mass is that of one band with both spins which would hold as many carriers.", "Spin–orbit coupling on its heavy atoms can change the masses markedly.", "The moments are held in their order, which a real crystal may have lost at 300 K. Another order, even of nearly the same energy, can halve or double a heavy mass.", "Values are capped at 50 mₑ. A heavier mass is only rough, and the interpolation's noise can make it far too light.", "Coordinates of k are in the reciprocal axes of the conventional cell.", "The remaining notes are on the crystal's structure and ground state.", "The gap of a halide in r²SCAN is typically 25 to 35% too narrow, by our tests.", "r²SCAN can choose the wrong magnetic order, or give one to a crystal that really has none."], "caution": "Some of these results are doubtful; see the notes after them.", "structure": {"origin_choice": 2, "cell": {"a": 6.465, "c": 13.201}, "sites": [["Li", "4a", 0, 0.25, 0.125], ["Gd", "4b", 0, 0.25, 0.625], ["Cl", "16f", 0.1702, 0.0322, 0.7952]], "relaxed_in": "r²SCAN", "starting_structure": "a measured one from the Crystallography Open Database"}, "values": {"electron_mass_mₑ": "over 50", "electron_masses_by_direction_mₑ": {"in the ab plane": "over 50", "along c": "over 50"}, "electron_density_of_states_mass_mₑ": "over 50", "conduction_bottom_at": "zone-boundary point k = (0.5, 0, 0.5)", "distance_to_the_next_conduction_band_of_its_spin_eV": 0.0, "distance_to_the_conduction_bottom_of_the_other_spin_eV": 1.27, "hole_mass_mₑ": 3.1, "hole_masses_by_direction_mₑ": {"in the ab plane": 6.8, "along c": 1.5}, "hole_density_of_states_mass_mₑ": 6.0, "effective_density_of_valence_states_at_300_K_per_cm3": 3.7e+20, "valence_top_at": "near k = (0.17, 0.17, 1)", "distance_to_the_next_valence_band_of_its_spin_eV": 0.0, "distance_to_the_valence_top_of_the_other_spin_eV": 0.02}, "ground_state": {"method": "r²SCAN", "program": "dft", "energy_above_hull_meV_per_atom": 1, "magnetic_order": "ferromagnetic", "kind_of_order_is_decided_in_this_method": false}, "notes_on_the_results": {"notes": ["Electrons, whose edge lies at the zone-boundary point k = (0.5, 0, 0.5): 350 mₑ in the ab plane and 310 along c, with a harmonic mean of 340. Their density-of-states mass, that of one band with both spins which would hold as many carriers as all their valleys do, is 55 mₑ. At the edge's own wavevector, the next band of its spin lies 0.02 eV higher. Among the states within 0.1 eV of the edge, that vertical distance falls to zero. The other spin's edge lies about 1.27 eV higher.", "HSE06 puts the conduction bottom near k = (0.17, 0.17, 1), so the electrons' masses may differ from these.", "The conduction bottom is probably gadolinium's empty 4f level, as it chiefly was in 161 of the 162 similar crystals with such heavy electrons whose edges we analysed. The electrons' masses then depend strongly on where that level falls, and in one repeat a second code's was nearly three times as heavy.", "The remaining notes are on the crystal's structure and ground state.", "Learned potentials relaxed some other structures of this formula and put them higher, and DFT didn't calculate them, so one may still be lower.", "The magnetic order is undecided, since the lowest states are too close to rank with confidence."]}, "run_times": {"this_property": ["r²SCAN single point with band energies, 6 runs (12 atoms, 128 k-points, spin-polarised): from 7 s (bands at 5 k-points) to 31 s (bands at 320 k-points) on 16 vCPUs (AMD EPYC), summing to 2.1 min.", "r²SCAN single point with band energies (12 atoms, 128 k-points, bands at 2 k-points, spin-polarised): 35 s on 4 vCPUs (AMD EPYC).", "BoltzTraP2, band interpolation and Boltzmann transport (12 atoms, 26 bands, 492 irreducible k-points): 24 s on 4 vCPUs (Intel Xeon).", "Together these used 38 vCPU-minutes."]}}